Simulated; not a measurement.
{"formula": "Rb2BiMoO4(PO4)", "space_group": "Ibca", "property": "band gap", "method": {"name": "HSE06, without phonons or spin–orbit coupling, but for the values that name the coupling", "program": "dft"}, "notes": ["HSE06's band edges were sought on its k-mesh, at points where the ground state's bands lie at or near their edges, and where its own levels pointed to a narrower gap. So a place that symmetry doesn't fix is usually taken from those bands, and is only rough.", "The change that spin–orbit coupling makes to the gap is from HSE06 made self-consistent with it.", "HSE06's band edges weren't searched for again with the coupling, so its gap with that may really be narrower.", "Coordinates of k are in the reciprocal axes of the conventional cell."], "caution": "The crystal's structure or ground state is in some doubt; see the notes after the results.", "structure": {"cell": {"a": 7.096, "b": 12.512, "c": 20.505}, "sites": [["Rb", "16f", 0.0352, 0.0829, 0.1572], ["Bi", "8d", 0.25, 0.3313, 0], ["Mo", "8e", 0, 0.25, 0.3371], ["P", "8d", 0.25, 0.0728, 0], ["O", "16f", 0.0604, 0.1397, 0.7885], ["O", "16f", 0.0814, 0.15, 0.0101], ["O", "16f", 0.2012, 0.2175, 0.3859], ["O", "16f", 0.224, 0.0008, 0.5594]], "relaxed_in": "r²SCAN", "starting_structure": "a calculated one from the Materials Project"}, "values": {"band_gap_eV": 4.75, "gap_type": "indirect", "valence_top_at": "near k = (0.45, 0.03, 0.06)", "conduction_bottom_at": "zone-boundary point k = (0, 0, 1)", "least_direct_gap_eV": 4.91, "least_direct_gap_at": "zone-boundary point k = (0, 0, 1)", "band_gap_with_spin_orbit_eV": 4.42, "least_direct_gap_with_spin_orbit_eV": 4.56}, "ground_state": {"method": "r²SCAN", "program": "dft", "energy_above_hull_meV_per_atom": 0, "band_gap_eV": 3.88, "band_gap_with_spin_orbit_eV": 3.61, "magnetic_order": "none"}, "notes_on_the_results": {"notes": ["The remaining notes are on the crystal's structure and ground state.", "The ground state's band edges weren't searched for again with spin–orbit coupling, so its gap with that may be too wide."], "on_the_method": {"known_error": "In our tests on 35 oxides of early transition metals to which it gave over 4 eV, HSE06's gap was always wider than the measured one, mostly an edge of absorption, by 1.0 eV on average."}}, "run_times": {"this_property": ["HSE06 single point with band energies, 2 runs (52 atoms, 9 k-points): 30 s (bands at 2 k-points) and 75 s (bands at 6 k-points) on 32 vCPUs.", "HSE06+SOC single point with band energies (52 atoms, 9 k-points, bands at 2 k-points): 8.2 min on 32 vCPUs (Intel Xeon).", "Together these used 5.3 vCPU-hours."]}}